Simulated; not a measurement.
{"material": "amorphous SiO₂/largely crystalline HfO₂ with an oxide layer of 50% Ga and 50% Zr", "family": "dipole layers between amorphous silica and largely crystalline hafnia", "design": {"dopant": "Zr", "codopant": "Ga", "share": 50}, "added_cations_1e14_per_cm2": {"Ga": 3.63, "Zr": 3.63}, "method": "Learned potentials made this structure. NEP89 quenched the two films, and PET-MAD relaxed them, and then, with every mass set to 25 u, melted the middle of the stack at 5000 K, held it at 3200 K for 4.5 ps, cooled it to 1400 K in 9 ps and then to 100 K, and relaxed it. r²SCAN at 500 eV (PAW, Γ point, dipole correction) then relaxed it for up to 12 steps, towards 0.12 eV/Å. Atoms tagged 0 stayed where the potentials put them, and those tagged 2 moved as one body. The undoped stacks' and crystalline oxides' values were calculated beforehand in the DFT code, with the same PAW files. A threshold shift is the vacuum step of a blank, which is the same stack with a layer of HfO₂, less this stack's.", "check_against_measurements": "This method missed its check: for six elements, differences between mean shifts were 0.32 V off, where 0.25 was allowed and predicting no change gives 0.44. That supports a large change's direction, and not its size. The other quantities are unchecked. No measured shift was compared for Ga. No measured shift was compared for Zr.", "limits": "There is no silicon channel, gate metal or fixed charge, and the layer was put at the interface by hand. The potentials have no explicit long-range electrostatics. PET-MAD's energies favour large dipoles more than r²SCAN's do, so it probably exaggerates differences between layers. The slab's free faces can set its gap. The melt's height is fixed by an assumed volume for each oxide, which the added thickness mostly repeats.", "note": "This is one small glass. Its step scatters from glass to glass by 0.6 to 1.2 V, depending on the layer, so only the mean of many is a prediction. A state's shares are as the DFT code divides it among the atoms, and another division would give other shares.", "zero_of_the_shifts": "The blank only adds HfO₂ to HfO₂, which should shift nothing, yet its vacuum step lies 0.26 ± 0.05 V from that of the stack with no layer, for an unknown cause. So the zero of these shifts is unsure by about that much, and those from the blank were mostly more negative than the measured ones.", "threshold_shift_of_all_cells_V": {"mean": 0.006, "standard_error": 0.062, "cells": 125, "mean_from_the_stack_with_no_layer": 0.278}, "r2SCAN": {"vacuum_step_hafnia_less_silica_eV": -1.554, "slab_gap_eV": 3.849, "highest_filled_state_shares": {"O": 0.95, "Si": 0.04, "Hf": 0.0, "Ga": 0.0, "Zr": 0.01}, "lowest_empty_state_shares": {"O": 0.43, "Si": 0.0, "Hf": 0.55, "Ga": 0.01, "Zr": 0.0}, "threshold_shift_V": -0.287, "largest_force_left_eV_per_angstrom": 0.088, "dopants": {"Ga": {"effective_coordination_number": 3.83, "oxygen_bond_angstrom": 1.864, "share_of_its_oxygens_on_Si": 0.5, "share_of_its_oxygens_on_Hf": 0.44}, "Zr": {"effective_coordination_number": 4.89, "oxygen_bond_angstrom": 2.065, "share_of_its_oxygens_on_Si": 0.39, "share_of_its_oxygens_on_Hf": 0.44}}, "Si_O_Si_bridges": 41, "oxygens_on_one_Si": 14, "O_O_bonds": 0}, "structure_from_the_learned_potentials": {"cell_angstrom": [10.5, 10.5, 29.0], "elements": "O Si O Si O O Si Si O Si O Si O O O O Si O O O O Si Si O O O Si O O O O O Si O O O O Si O O O O Si O O Si Si Si O O O Si O O Si O O O O O O Si Si O O O O O Si Si Si Si O Hf O O Hf O O O Hf Hf O O O Hf O Hf O Hf O O Hf O O O O Hf O O O O O Hf Hf O O Hf Hf O O Hf Hf O Hf O O Hf O O O O O O O O Hf O Hf O Hf O O O O O O Hf O O O Hf Hf Hf O O O Ga O Zr Zr Ga O O Ga O O O Zr O O O O Zr Ga O", "tags": "0011100001111100010101111001100101010111011010111111001101100000000000111122222221121211112122221211111121212222222221211112222111221212111121111111111111111111111111", "positions_angstrom": [[10.264, 2.8, 5.434], [2.263, 7.018, 6.978], [4.541, 5.223, 12.845], [7.319, 3.029, 15.42], [4.058, 8.91, 9.878], [3.798, 2.827, 8.223], [10.419, 5.594, 7.474], [8.931, 3.667, 5.943], [3.517, 6.931, 5.975], [0.548, 5.105, 13.373], [4.376, 1.16, 10.097], [3.501, 2.518, 9.791], [7.835, 4.098, 11.473], [5.826, 9.952, 11.376], [2.628, 7.058, 8.559], [5.298, 7.05, 7.799], [6.586, 6.3, 8.391], [8.763, 3.111, 16.052], [7.691, 7.498, 8.456], [8.869, 6.358, 10.501], [1.378, 5.684, 6.795], [0.596, 1.862, 10.77], [5.632, 9.653, 13.01], [9.716, 2.447, 10.036], [0.322, 0.233, 10.835], [4.754, 1.205, 6.282], [3.985, 2.627, 6.619], [7.029, 9.534, 13.845], [2.413, 0.53, 15.53], [5.816, 10.239, 8.252], [1.142, 0.468, 6.064], [4.72, 8.253, 13.285], [9.658, 3.0, 8.504], [4.615, 0.152, 13.852], [2.437, 2.69, 6.07], [4.117, 2.843, 15.626], [10.167, 6.987, 8.25], [7.527, 5.615, 11.065], [3.75, 3.818, 10.748], [6.36, 4.075, 16.211], [7.506, 3.908, 5.156], [1.564, 8.396, 10.532], [5.062, 10.193, 9.888], [3.308, 9.922, 7.374], [8.668, 1.7, 12.678], [5.055, 7.336, 6.212], [0.51, 9.44, 9.902], [9.052, 7.432, 9.307], [6.409, 5.693, 9.885], [7.311, 3.544, 13.894], [9.508, 8.859, 9.831], [3.365, 5.076, 11.751], [1.452, 8.335, 6.47], [1.031, 9.946, 8.471], [2.945, 7.724, 9.992], [1.945, 2.167, 9.969], [5.306, 8.948, 5.988], [3.35, 6.498, 10.943], [7.123, 6.589, 12.319], [5.923, 6.235, 5.346], [10.247, 4.506, 8.656], [1.723, 9.815, 7.049], [6.281, 4.722, 5.918], [6.855, 5.044, 7.407], [4.933, 3.802, 5.99], [8.547, 2.899, 7.325], [9.44, 5.187, 6.252], [0.447, 2.175, 7.919], [0.943, 2.064, 6.349], [4.836, 10.209, 6.947], [4.736, 4.177, 16.281], [8.465, 3.281, 12.765], [4.125, 5.449, 20.168], [9.596, 9.486, 19.147], [0.583, 6.47, 23.78], [0.578, 8.911, 23.842], [9.332, 2.523, 23.419], [2.329, 6.519, 21.822], [4.078, 6.468, 23.779], [2.33, 1.271, 21.838], [2.329, 7.765, 23.411], [5.571, 4.081, 19.436], [4.166, 9.406, 16.328], [9.329, 9.244, 22.029], [4.443, 4.22, 17.856], [5.832, 2.523, 23.419], [9.666, 0.429, 15.15], [5.904, 0.869, 19.657], [9.266, 3.961, 18.889], [2.474, 1.688, 19.834], [5.826, 6.523, 21.821], [3.033, 7.96, 19.038], [0.582, 5.106, 22.304], [2.33, 3.989, 22.022], [7.581, 8.911, 23.844], [0.58, 3.668, 23.838], [9.557, 0.931, 18.255], [9.33, 7.767, 23.412], [4.306, 2.625, 19.958], [0.781, 2.048, 12.338], [0.622, 5.336, 20.233], [9.829, 4.055, 13.197], [6.233, 6.557, 18.02], [9.315, 5.973, 19.55], [4.08, 10.358, 22.32], [9.341, 9.205, 12.667], [9.333, 6.519, 21.825], [2.309, 6.248, 19.519], [7.581, 10.359, 22.322], [5.832, 3.994, 22.024], [7.581, 1.226, 23.797], [2.33, 2.521, 23.42], [0.58, 10.358, 22.32], [9.334, 3.989, 22.02], [7.583, 5.105, 22.301], [0.583, 1.224, 23.796], [4.078, 8.91, 23.84], [0.304, 7.445, 16.86], [4.081, 1.224, 23.795], [6.996, 2.591, 19.475], [3.95, 0.119, 20.217], [5.654, 9.156, 19.166], [0.793, 2.812, 16.966], [5.831, 9.248, 22.032], [7.584, 3.668, 23.834], [5.831, 1.275, 21.838], [5.829, 7.766, 23.411], [1.468, 9.744, 13.406], [7.513, 7.224, 16.569], [0.975, 5.091, 14.962], [4.08, 5.105, 22.303], [2.329, 9.244, 22.029], [7.538, 9.18, 16.71], [9.331, 1.27, 21.839], [7.809, 0.119, 20.141], [7.578, 6.471, 23.775], [0.448, 10.264, 20.264], [4.572, 0.949, 15.813], [0.123, 7.54, 18.993], [5.077, 0.894, 17.803], [4.079, 3.666, 23.836], [9.27, 2.116, 19.795], [3.819, 9.584, 18.295], [6.285, 7.382, 19.779], [9.325, 7.618, 15.432], [0.119, 9.364, 17.305], [10.349, 6.529, 13.03], [9.892, 3.97, 17.142], [8.181, 7.849, 19.546], [10.26, 0.418, 13.115], [2.893, 9.228, 14.504], [2.404, 5.828, 15.807], [0.708, 2.5, 20.016], [2.266, 0.531, 18.204], [7.863, 10.395, 15.358], [1.953, 7.676, 15.569], [4.152, 5.526, 15.588], [6.728, 1.449, 15.519], [8.759, 7.588, 13.455], [1.89, 4.872, 12.447], [6.812, 6.811, 14.813], [7.327, 5.357, 20.18], [9.229, 6.003, 17.381], [0.708, 0.89, 16.7], [5.559, 6.554, 13.471], [1.702, 5.894, 17.563]]}, "structure_after_r2SCAN": {"cell_angstrom": [10.5, 10.5, 29.0], "elements": "O Si O Si O O Si Si O Si O Si O O O O Si O O O O Si Si O O O Si O O O O O Si O O O O Si O O O O Si O O Si Si Si O O O Si O O Si O O O O O O Si Si O O O O O Si Si Si Si O Hf O O Hf O O O Hf Hf O O O Hf O Hf O Hf O O Hf O O O O Hf O O O O O Hf Hf O O Hf Hf O O Hf Hf O Hf O O Hf O O O O O O O O Hf O Hf O Hf O O O O O O Hf O O O Hf Hf Hf O O O Ga O Zr Zr Ga O O Ga O O O Zr O O O O Zr Ga O", "tags": "0011100001111100010101111001100101010111011010111111001101100000000000111122222221121211112122221211111121212222222221211112222111221212111121111111111111111111111111", "positions_angstrom": [[10.264, 2.8, 5.434], [2.263, 7.018, 6.978], [4.565, 5.253, 12.791], [7.321, 3.164, 15.273], [4.052, 8.931, 9.873], [3.798, 2.827, 8.223], [10.419, 5.594, 7.474], [8.931, 3.667, 5.943], [3.517, 6.931, 5.975], [0.548, 5.155, 13.258], [4.372, 1.16, 10.092], [3.519, 2.526, 9.786], [7.855, 4.112, 11.334], [5.881, 9.968, 11.305], [2.628, 7.058, 8.559], [5.298, 7.05, 7.799], [6.586, 6.3, 8.391], [8.763, 3.259, 15.906], [7.691, 7.498, 8.456], [8.852, 6.416, 10.507], [1.378, 5.684, 6.795], [0.615, 1.888, 10.748], [5.65, 9.73, 12.934], [9.722, 2.452, 10.031], [0.345, 0.26, 10.798], [4.754, 1.205, 6.282], [3.985, 2.627, 6.619], [7.029, 9.65, 13.793], [2.395, 0.719, 15.327], [5.816, 10.239, 8.252], [1.142, 0.468, 6.064], [4.735, 8.338, 13.227], [9.658, 3.0, 8.504], [4.616, 0.269, 13.695], [2.437, 2.69, 6.07], [4.098, 3.051, 15.388], [10.167, 6.987, 8.25], [7.512, 5.644, 11.035], [3.791, 3.824, 10.728], [6.356, 4.239, 16.02], [7.506, 3.908, 5.156], [1.557, 8.398, 10.525], [5.07, 10.204, 9.855], [3.308, 9.922, 7.374], [8.65, 1.733, 12.558], [5.055, 7.336, 6.212], [0.509, 9.447, 9.894], [9.055, 7.459, 9.293], [6.378, 5.719, 9.881], [7.322, 3.633, 13.738], [9.5, 8.899, 9.787], [3.392, 5.092, 11.702], [1.452, 8.335, 6.47], [1.031, 9.946, 8.471], [2.946, 7.742, 9.979], [1.959, 2.204, 9.956], [5.306, 8.948, 5.988], [3.384, 6.522, 10.915], [7.095, 6.586, 12.301], [5.923, 6.235, 5.346], [10.247, 4.506, 8.656], [1.723, 9.815, 7.049], [6.281, 4.722, 5.918], [6.855, 5.044, 7.407], [4.933, 3.802, 5.99], [8.547, 2.899, 7.325], [9.44, 5.187, 6.252], [0.447, 2.175, 7.919], [0.943, 2.064, 6.349], [4.836, 10.209, 6.947], [4.736, 4.363, 16.061], [8.481, 3.316, 12.63], [4.07, 5.713, 19.947], [9.526, 9.685, 18.878], [0.502, 6.724, 23.567], [0.497, 9.166, 23.629], [9.252, 2.778, 23.206], [2.248, 6.773, 21.609], [3.997, 6.723, 23.566], [2.249, 1.526, 21.625], [2.248, 8.019, 23.198], [5.514, 4.319, 19.217], [4.124, 9.615, 16.172], [9.248, 9.498, 21.816], [4.397, 4.417, 17.625], [5.751, 2.778, 23.206], [9.652, 0.564, 15.028], [5.842, 1.107, 19.443], [9.207, 4.152, 18.695], [2.414, 1.955, 19.622], [5.745, 6.777, 21.608], [2.895, 8.209, 18.816], [0.501, 5.36, 22.091], [2.249, 4.244, 21.809], [7.5, 9.166, 23.631], [0.499, 3.922, 23.625], [9.493, 1.124, 18.008], [9.249, 8.022, 23.199], [4.235, 2.89, 19.76], [0.792, 2.063, 12.317], [0.556, 5.556, 20.031], [9.848, 4.091, 13.054], [6.152, 6.737, 17.828], [9.254, 6.156, 19.345], [3.999, 10.612, 22.107], [9.303, 9.24, 12.524], [9.252, 6.774, 21.612], [2.237, 6.485, 19.334], [7.5, 10.614, 22.109], [5.75, 4.248, 21.812], [7.5, 1.48, 23.584], [2.25, 2.776, 23.207], [0.499, 10.612, 22.108], [9.253, 4.244, 21.807], [7.502, 5.36, 22.088], [0.502, 1.479, 23.583], [3.997, 9.164, 23.627], [0.322, 7.656, 16.671], [4.0, 1.478, 23.582], [6.922, 2.821, 19.248], [3.88, 0.372, 20.011], [5.564, 9.364, 18.975], [0.801, 3.031, 16.819], [5.75, 9.502, 21.819], [7.503, 3.923, 23.622], [5.75, 1.53, 21.625], [5.748, 8.02, 23.198], [1.439, 9.793, 13.299], [7.534, 7.406, 16.476], [0.974, 5.174, 14.846], [3.999, 5.36, 22.09], [2.248, 9.498, 21.816], [7.62, 9.369, 16.666], [9.25, 1.525, 21.626], [7.738, 0.353, 19.921], [7.497, 6.725, 23.562], [0.323, 10.487, 20.043], [4.531, 1.156, 15.616], [0.052, 7.733, 18.784], [5.012, 1.126, 17.603], [3.998, 3.921, 23.623], [9.205, 2.296, 19.563], [3.74, 9.814, 18.121], [6.208, 7.595, 19.568], [9.328, 7.817, 15.293], [0.197, 9.568, 17.118], [10.335, 6.576, 12.936], [9.889, 4.178, 16.953], [8.102, 8.046, 19.266], [10.228, 0.439, 13.022], [2.912, 9.364, 14.366], [2.399, 5.961, 15.656], [0.632, 2.707, 19.812], [2.227, 0.779, 18.014], [7.86, 10.549, 15.266], [1.974, 7.8, 15.404], [4.17, 5.741, 15.388], [6.718, 1.599, 15.392], [8.744, 7.64, 13.344], [1.895, 4.909, 12.354], [6.821, 6.955, 14.75], [7.26, 5.586, 19.978], [9.233, 6.159, 17.182], [0.71, 1.112, 16.506], [5.523, 6.611, 13.463], [1.684, 6.061, 17.396]]}, "run_times": ["melt and quench of 2 cells with the learned potential PET-MAD, 64 runs (166 atoms): 2,154 to 4,766 s each on 4 vCPUs (AMD EPYC, Intel Xeon).", "r²SCAN relaxation, 128 runs (166 atoms): 99 to 749 s each on 16 vCPUs (AMD EPYC, Intel Xeon).", "HSE06 single point, 4 runs (166 atoms): 464 to 892 s each on 16 vCPUs (AMD EPYC, Intel Xeon)."]}